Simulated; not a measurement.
{"formula": "TiSn2O6", "space_group": "P4_2/mnm", "property": "surface energy and band edges", "of": {"face": "(1 0 1)", "termination": "half a plane of Ti, with O at 0.13 Å beneath it as cut"}, "method": {"name": "r²SCAN on a slab, with HSE06 for the band edges that are marked so", "program": "dft", "known_error": "In our tests on ten faces, ionisation energies were on average 0.4 eV off in HSE06 and 0.8 in r²SCAN, and up to 1.1 and 1.7 too low (MgO), and seven faces' affinities 0.3 and 0.4 eV off on average, and up to 0.9 and 1.2; the surface energy is untested."}, "notes": ["The cut leaves half of one plane on each side, and a face that ends in a whole plane can have very different values.", "The cut breaks 12.2 Ti–O (1.97 to 1.98 Å) and 8.1 Sn–O (2.06 Å) bonds per nm², for the two new faces together.", "The slab is bare and stoichiometric. A learned potential (PET-OMat) chose its cut and starting positions, from which r²SCAN relaxed it, with its middle held. A reconstruction may have been missed.", "The values leave out spin–orbit coupling.", "The remaining notes are on the crystal's structure and ground state.", "The gap in r²SCAN is typically 20 to 30% too narrow, by our tests."], "caution": "Some of these results are doubtful; see the notes after them.", "values": {"surface_energy_J_per_m2": 1.61, "ionisation_energy_eV": 7.53, "electron_affinity_eV": 5.3, "ionisation_energy_hse06_eV": 8.34, "electron_affinity_hse06_eV": 4.81, "gap_at_face_eV": 2.23, "tensile_surface_stress_averaged_over_directions_N_per_m": -0.4, "outer_atoms_move_out_from_slab_middle_A": {"Ti": -0.41}}, "structure": {"cell": {"a": 4.704, "c": 9.383}, "sites": [["Ti", "2a", 0, 0, 0], ["Sn", "4e", 0, 0, 0.3338], ["O", "4f", 0.2971, 0.2971, 0], ["O", "8j", 0.3089, 0.3089, 0.3395]], "relaxed_in": "r²SCAN", "starting_structure": "a calculated one from the Open Quantum Materials Database", "slab": {"atoms": 90, "thickness_A": 21.0, "surface_cell": {"a": 4.7, "b": 10.5, "gamma": 90.0}}}, "ground_state": {"method": "r²SCAN", "program": "dft", "energy_above_hull_meV_per_atom": 33, "magnetic_order": "none"}, "notes_on_the_results": {"notes": ["Relaxing forms new Ti–O bonds of 1.83 Å in place of severed ones.", "It moves O atoms by up to 2.7 Å, so the values are of a face that has rearranged, and may no longer end as it was cut.", "Another cut of this face gives 1.53 J/m², as the mean of its two sides."]}, "run_times": {"this_property": ["The learned potential PET-OMat, first guess at the structure, which DFT may not use (18 atoms): 9 s on 4 vCPUs (AMD EPYC).", "The learned potential PET-OMat, screening and relaxations of candidate slabs, 3 runs (at most 128 atoms): from 2.0 min (1 face) to 6.6 min (13 faces) on 16 vCPUs, summing to 12 min.", "r²SCAN relaxation in a fixed cell, 2 runs (cell with vacuum): 21 s (54 atoms, 8 k-points, 6 steps) and 43 s (72 atoms, 6 k-points, 8 steps) on 16 vCPUs.", "r²SCAN relaxation in a fixed cell (54 atoms, 8 k-points, cell with vacuum, 5 steps): 5 s on one H100 GPU.", "r²SCAN relaxation in a fixed cell (54 atoms, 8 k-points, cell with vacuum, 6 steps): 72 s on 4 vCPUs (AMD EPYC 9R45).", "r²SCAN single point, 6 runs: from 6 s (18 atoms, 96 k-points) to 69 s (72 atoms, 12 k-points, cell with vacuum) on 4 vCPUs, summing to 3.0 min.", "r²SCAN single point (54 atoms, 10 k-points, cell with vacuum): 22 s on 16 vCPUs (AMD EPYC).", "r²SCAN relaxation in a fixed cell, 4 runs (cell with vacuum): from 53 s (108 atoms, 6 k-points, 11 steps) to 70 s (90 atoms, 8 k-points, 8 steps) on 16 vCPUs (AMD EPYC), summing to 4.1 min.", "r²SCAN single point, 6 runs (cell with vacuum): from 12 s (54 atoms, 6 k-points) to 51 s (90 atoms, 10 k-points) on 16 vCPUs (AMD EPYC), summing to 3.7 min.", "r²SCAN single point, 3 runs (cell with vacuum): from 35 s to 38 s (both of those: 54 atoms, 6 k-points) on 4 vCPUs (AMD EPYC), summing to 1.8 min.", "r²SCAN single point with band energies, 4 runs (cell with vacuum): from 55 s (90 atoms, 15 k-points, bands at 18 k-points) to 89 s (90 atoms, 10 k-points, bands at 18 k-points) on 16 vCPUs (AMD EPYC), summing to 4.8 min.", "r²SCAN single point with band energies (18 atoms, 75 k-points, bands at 1 k-point): 7 s on 4 vCPUs (AMD EPYC).", "HSE06 single point with band energies (18 atoms, 75 k-points, bands at 2 k-points): 17 s on 16 vCPUs (AMD EPYC).", "HSE06 single point, 4 runs (cell with vacuum): from 45 s to 98 s (both of those: 54 atoms, 6 k-points) on 16 vCPUs (AMD EPYC), summing to 5.2 min.", "Together these used 9.0 vCPU-hours and 5 s of an H100.", "These runs were for 4 cuts of its faces together."]}}